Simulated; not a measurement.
{"formula": "Ce3CuSiS7", "space_group": "P6_3", "property": "orbital make-up of the electronic states", "method": {"name": "r²SCAN, with Löwdin's projections of the states", "program": "our DFT code", "known_error": "In our tests on 61 crystals, our DFT code and VASP agreed within 0.05 eV on a centre and 1 point on a share nine times in ten, but another choice of orbitals often changes a share by 10 to 60% of itself, and typically moves a centre by 0.1 eV, or by 0.3 for an early metal's d and 0.7 for a metal's p."}, "notes": ["Our DFT code projects the states on free atoms' orbitals, made orthogonal by Löwdin's method, and our own script averages over energy, so counts and shares are approximate.", "A shell's centre is the mean energy of the middle 80% of its filled states, over all its element's atoms, and its marks are the means around their 10% and 90% points. Its count includes its share of the bonds, so a formally empty shell has one too.", "Energies are from the valence-band top, and states are counted down to −12 eV, or −17 for Ce 5d, Si 3p and S 3p. A shell may have gaps between its marks, so its centre is a mean and needn't be a level. Weight in a distant band can pull a mark far out, and the centre too.", "The shares of the highest filled and the lowest empty state are means over any states that are degenerate with them. Those within 0.3 eV can differ, since a flatter band nearby can outweigh that state.", "The rest of the states lies in shells that aren't named, such as most elements' outer s, or in no orbital, as between the atoms. Most metals' empty p shells aren't projected on, so their neighbours' counts and shares take in part of that weight.", "The d shell of Ce is wide enough to take in part of the neighbours' states, so its weight in the filled states can be too high.", "These states are calculated without spin–orbit coupling, which would split Ce 4f.", "The remaining notes are on the crystal's structure and ground state.", "r²SCAN leaves the 4f electron of trivalent Ce at the Fermi level, which can make an insulator a metal. A partly filled 4f shell has several states in r²SCAN, and a calculation can end in one that is up to 0.1 eV per atom above the lowest.", "r²SCAN can choose the wrong magnetic order, or give one to a crystal that really has none."], "caution": "The crystal's structure or ground state is in some doubt; see the notes after the results.", "values": {"filled_shells": {"Ce 5d": {"electrons_per_atom": 1.7, "centre_eV": null, "lower_mark_eV": null, "upper_mark_eV": -1.9}, "Ce 4f": {"electrons_per_atom": 1.2, "centre_eV": -0.24, "lower_mark_eV": -2.4, "upper_mark_eV": 0.0}, "Cu 3d": {"electrons_per_atom": 9.7, "centre_eV": -2.58, "lower_mark_eV": -4.2, "upper_mark_eV": -1.3}, "Si 3p": {"electrons_per_atom": 2.1, "centre_eV": null, "lower_mark_eV": null, "upper_mark_eV": -4.2}, "S 3p": {"electrons_per_atom": 4.7, "centre_eV": -3.46, "lower_mark_eV": -5.6, "upper_mark_eV": -1.8}}, "shares_within_0.3_eV_of_the_valence_band_top_percent": {"Ce 4f": 98, "S 3p": 1, "Ce 5d": 1}, "shares_within_0.3_eV_of_the_conduction_band_bottom_percent": {"Ce 4f": 94, "Ce 5d": 3, "S 3p": 1, "the rest": 1}, "shares_of_the_highest_filled_state_percent": {"Ce 4f": 97, "S 3p": 2}, "shares_of_the_lowest_empty_state_percent": {"Ce 4f": 59, "Ce 5d": 34, "S 3p": 1, "Si 3p": 1, "the rest": 5}, "other_spins_edge_below_the_valence_band_top_eV": 1.02, "other_spins_edge_above_the_conduction_band_bottom_eV": 0.26, "top_and_bottom_have_opposite_spins": false}, "structure": {"cell": {"a": 10.251, "c": 5.823}, "sites": [["Ce", "6c", 0.1257, 0.3571, 0], ["Cu", "2a", 0, 0, 0.4729], ["Si", "2b", "1/3", "2/3", 0.5864], ["S", "2b", "1/3", "2/3", 0.2248], ["S", "6c", 0.0865, 0.2483, 0.4834], ["S", "6c", 0.1137, 0.5879, 0.7256]], "relaxed_in": "r²SCAN", "starting_structure": "a calculated one from the Materials Project"}, "ground_state": {"method": "r²SCAN", "program": "our DFT code", "energy_above_hull_meV_per_atom": 0, "magnetic_order": "ferromagnetic", "kind_of_order_is_decided_in_this_method": false}, "notes_on_the_results": {"notes": ["Part of Ce 5d lies far down, among the s bands, which pull its lower mark down to −12.5 eV, and can pull its centre too, which comes out at −4.47 eV, so neither is given as a value.", "Part of Si 3p lies far down, among the s bands, which pull its lower mark down to −13.6 eV, and can pull its centre too, which comes out at −7.96 eV, so neither is given as a value.", "The remaining notes are on the crystal's structure and ground state.", "The magnetic order is undecided, since the runs disagree on how the lowest states rank.", "The magnetic order is in doubt, since the runs that ranked the orders may have filled the orbitals differently.", "Beside the open 4f shell of trivalent Ce, the gap in r²SCAN usually opens at the 4f levels, and one of this size was typically a third of HSE06's in our tests."]}, "run_times": {"this_property": ["Our DFT code, r²SCAN single point with density of states (24 atoms, 80 k-points, 490-point k-mesh for the density of states, spin-polarised): 8.0 min on 16 vCPUs (AMD EPYC)."]}}